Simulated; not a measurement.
{"formula": "AcCrPuO6", "space_group": "P-31c", "property": "relaxed structure and formation energy", "method": {"name": "r²SCAN+U (U = 1 eV on Cr and 1 eV on Pu)", "program": "dft", "known_error": "On 18 oxides and halides of Np and Pu in our tests, each left out of the fit of its elements' energies, it missed measured formation enthalpies by 0.04 eV per atom on average, but, partly against estimated enthalpies, it put some halides 0.05 to 0.27 too low."}, "notes": ["A learned potential took the relaxation's first steps, and DFT finished it. No distortion of lower symmetry was looked for, except any that an order of spins or orbitals brings, so the crystal may be unstable against one.", "The values with spin–orbit coupling rest on a further run, with no atom moved and the spins started along c. All the others leave it out.", "The hull is built from a list of measured and predicted phases of these elements, in the same method. Most of those were relaxed by a learned potential and then loosely by DFT, which in a few left the potential's cell as it was.", "The energies of the metals with a U, and of O₂, F₂ and Cl₂, each have a shift that is fitted to measured formation enthalpies.", "The density takes Pu's mass number as 244.", "The formation energy is relative to Cr's fitted energy, fcc Ac, Pu's fitted energy and O₂'s fitted energy.", "Our list of phases has no other structure of this formula, so none was compared.", "The moments on plutonium are the spins alone, without the orbital moment, which opposes the spin and is usually as large or larger. The real moments on plutonium, and their order, may be quite different, or they may vanish.", "Actinium and plutonium have no stable isotopes, so this crystal is radioactive.", "The formation energy isn't corrected for spin–orbit coupling.", "In our tests on oxides, the gap in r²SCAN with a U missed measured ones by 0.5 eV on average, and was about as often too wide as too narrow.", "With spin–orbit coupling a gap in r²SCAN+U is usually too narrow, so it needn't be nearer the real one than the gap without.", "r²SCAN+U can choose the wrong magnetic order, or give one to a crystal that really has none."], "caution": "Some of these results are doubtful; see the notes after them.", "values": {"formation_energy_eV_per_atom": -2.909, "energy_above_hull_meV_per_atom": 179, "band_gap_eV": 0.95, "gap_is_direct": true, "least_direct_gap_eV": 0.95, "density_g_per_cm3": 7.69, "volume_Å3_per_atom": 14.86, "magnetic_order": "ferromagnetic", "kind_of_order_is_decided_in_this_method": false, "net_moment_μB_per_formula_unit": 5.0, "band_gap_with_spin_orbit_eV": 0.78, "dimensions_of_bonding": 3, "is_polar": false, "nearest_neighbours_Å": {"Cr–O": 1.98, "Pu–O": 2.08, "Ac–O": 2.53}, "neighbours": {"Cr": "6 O at 1.98 Å [CrO₆ octahedron, angles 84 to 94°]", "Ac": "6 O at 2.53 Å [AcO₆ octahedron, angles 84 to 96°]", "Pu": "6 O at 2.08 Å [PuO₆ octahedron, angles 79 to 94°]", "O": "1 Cr at 1.98 Å, 1 Pu at 2.08 Å and 1 Ac at 2.53 Å"}, "shortest_distances_of_other_pairs_Å": {"Cr–Pu": 3.08}, "lowest_mixture_of_other_formulas": [{"formula": "AcCrO4", "space_group": "P2_1/c", "share_of_atoms": 0.667, "formation_energy_eV_per_atom": -2.825, "structure_is_by_analogy": true}, {"formula": "PuO2", "space_group": "Fm-3m", "share_of_atoms": 0.333, "formation_energy_eV_per_atom": -3.613, "structure_is_from": "the Materials Project"}], "energy_above_that_mixture_meV_per_atom": 179}, "structure": {"cell": {"a": 5.331, "c": 10.867}, "sites": [["Cr", "2c", "1/3", "2/3", 0.25], ["Ac", "2b", 0, 0, 0], ["Pu", "2d", "2/3", "1/3", 0.25], ["O", "12i", 0.0132, 0.3743, 0.147]], "relaxed_in": "r²SCAN+U (U = 1 eV on Cr and 1 eV on Pu)", "before_relaxation": {"source": "a calculated one from the Alexandria database", "space_group": "P-31c", "cell": {"a": 5.403, "c": 10.836}, "sites": [["Cr", "2c", "1/3", "2/3", 0.25], ["Ac", "2b", 0, 0, 0], ["Pu", "2d", "2/3", "1/3", 0.25], ["O", "12i", 0.0069, 0.3696, 0.1463]]}}, "notes_on_the_results": {"notes": ["Through its 6 O, Cr shares edges with 3 Pu, and corners with 6 Ac. Through its 6 O, Ac shares corners with 6 Cr and 6 Pu. Through its 6 O, Pu shares edges with 3 Cr, and corners with 6 Ac.", "The magnetic order is undecided, since the lowest states are too close to rank with confidence.", "The gap depends on the order: in r²SCAN+U and on the same k-points, another state, with opposed spins and no net moment, has a gap that is 0.07 eV wider.", "Occupations of the d and f shells' natural orbitals, out of 1 for each spin, with U = 1 eV on Cr and 1 eV on Pu: Cr, majority 0.95 × 2, 0.93, 0.33 × 2 and minority 0.25 × 2, 0.10 × 2, 0.09; Pu, majority 0.99 × 2, 0.54 × 2, 0.35, 0.19 × 2 and minority 0.27, 0.22 × 2, 0.11 × 2, 0.08, 0.01. These 5f orbitals are found without spin–orbit coupling, which would mix them, so the real states are combinations of them.", "The electrons with a U may settle in several states, and this is the lowest that a search found in this cell.", "The band gap is direct, at Γ. Both edges of the gap belong to the majority spin."]}, "run_times": {"relaxation_and_ground_state": ["The learned potential PET-OMat, first guess at the structure, which DFT may not use (18 atoms): 7 s on 4 vCPUs (AMD EPYC).", "r²SCAN+U single point, 14 runs (18 atoms): from 26 s (75 k-points, light settings) to 81 s (75 k-points, spin-polarised, light settings) on 4 vCPUs (Intel Xeon), summing to 13 min.", "r²SCAN+U single point, 13 runs (spin-polarised): from 32 s (36 atoms, 50 k-points, light settings) to 9.6 min (36 atoms, 48 k-points, light settings) on 16 vCPUs (Intel Xeon), summing to 35 min.", "r²SCAN+U single point, 2 runs (spin-polarised): 14 min (36 atoms, 96 k-points) and 34 min (72 atoms, 48 k-points) on 32 vCPUs (Intel Xeon).", "r²SCAN+U search for the lowest filling of the orbitals, 2 runs (18 atoms, 12 k-points, spin-polarised, light settings): 23 s to 4.8 min each on 4 vCPUs (Intel Xeon).", "r²SCAN+U relaxation, 4 runs (spin-polarised): from 33 s (18 atoms, 75 k-points, 2 steps) to 42 min (72 atoms, 12 k-points, 13 steps) on 16 vCPUs (Intel Xeon), summing to 53 min.", "r²SCAN+U single point with band energies, 3 runs (18 atoms, spin-polarised): from 16 s (75 k-points, bands at 13 k-points) to 97 s (192 k-points, bands at 69 k-points) on 16 vCPUs, summing to 3.0 min.", "r²SCAN+U+SOC single point with band energies, 2 runs (18 atoms, 75 k-points): 2.7 min (bands at 13 k-points) and 6.5 min (with a search for the band edges over many further k-points) on 16 vCPUs (Intel Xeon).", "Together these used 54 vCPU-hours."]}}